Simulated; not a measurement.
{"formula": "GeO2", "space_group": "P3_121", "property": "infrared spectrum", "method": {"name": "r²SCAN, from the harmonic vibrations at Γ and the Born charges", "program": "dft", "known_error": "In our tests of r²SCAN on 200 measured infrared and Raman lines of 41 crystals, half of the frequencies were within 1.6% and nine in ten within 7%, soft ones worst, but no intensity was compared with a measurement."}, "notes": ["By symmetry, the optical modes are 4A1, seen in Raman spectra alone; 4A2, seen in infrared spectra alone; and 8E, seen in both Raman and infrared spectra.", "The lines are at their harmonic, transverse frequencies. Stability away from Γ wasn't calculated. Only some are described one by one, mostly the strongest. Intensities are areas, averaged over directions and for a mole of the formula as it's written. A relative one has the largest as 100. Brackets give the direction of the field that is absorbed. Only the main shares of the kinetic energy are given. A line with no motion named may still stretch bonds.", "The remaining notes are on the crystal's structure and ground state.", "A real form can lie above another if it is made at high pressure or temperature. DFT can also misrank two forms, as r²SCAN puts rutile above anatase, and hcp Co above bcc.", "The gap in r²SCAN is typically 20 to 30% too narrow, by our tests."], "values": {"infrared_active_lines": 12, "strongest_line_cm-1": 841, "its_intensity_km_per_mol": 784, "total_intensity_km_per_mol": 1823, "highest_polar_longitudinal_frequency_cm-1": 965, "lines": [{"frequency_cm-1": 122, "symmetry": "E (⊥ c)", "relative_intensity": 0, "raman_active": true, "kinetic_energy": "O 90%"}, {"frequency_cm-1": 236, "symmetry": "A2 (∥ c)", "relative_intensity": 9, "raman_active": false, "kinetic_energy": "O 87%"}, {"frequency_cm-1": 242, "symmetry": "E (⊥ c)", "relative_intensity": 9, "raman_active": true, "kinetic_energy": "Ge 69%, O 31%"}, {"frequency_cm-1": 319, "symmetry": "E (⊥ c)", "relative_intensity": 18, "raman_active": true, "kinetic_energy": "O 66%, Ge 34%"}, {"frequency_cm-1": 512, "symmetry": "E (⊥ c)", "relative_intensity": 9, "raman_active": true, "kinetic_energy": "O 64%, Ge 36%"}, {"frequency_cm-1": 528, "symmetry": "A2 (∥ c)", "relative_intensity": 21, "raman_active": false, "kinetic_energy": "O 67%, Ge 33%"}, {"frequency_cm-1": 577, "symmetry": "E (⊥ c)", "relative_intensity": 10, "raman_active": true, "kinetic_energy": "O 66%, Ge 34%"}, {"frequency_cm-1": 841, "symmetry": "E (⊥ c)", "relative_intensity": 100, "raman_active": true, "kinetic_energy": "O 90%", "motion": "stretches Ge–O"}, {"frequency_cm-1": 859, "symmetry": "A2 (∥ c)", "relative_intensity": 51, "raman_active": false, "kinetic_energy": "O 89%", "motion": "stretches Ge–O"}, {"frequency_cm-1": 944, "symmetry": "E (⊥ c)", "relative_intensity": 1, "raman_active": true, "kinetic_energy": "O 95%", "motion": "stretches Ge–O"}], "all_absorbing_lines_cm-1": [122, 208, 236, 242, 319, 334, 512, 528, 577, 841, 859, 944], "their_relative_intensities": [0, 2, 9, 9, 18, 1, 9, 21, 10, 100, 51, 1]}, "structure": {"cell": {"a": 4.988, "c": 5.675}, "sites": [["Ge", "3a", 0.451, 0, "1/3"], ["O", "6c", 0.093, 0.6968, 0.4232]], "relaxed_in": "r²SCAN", "starting_structure": "a measured one from the Crystallography Open Database"}, "measured": ["The measured highest Raman-active phonon that isn't an LO mode is 960 cm⁻¹, by Raman spectroscopy (Micoulaut et al., arXiv:cond-mat/0609730, 2006).", "A measured frequency includes anharmonicity, which a harmonic one leaves out, and a mode that the measurement doesn't see can lie higher."], "ground_state": {"method": "r²SCAN", "program": "dft", "energy_above_hull_meV_per_atom": 58, "magnetic_order": "none"}, "notes_on_the_results": {"notes": ["The Born charges, as means over directions and each element's atoms, are 3.45 for Ge and −1.73 for O.", "The remaining notes are on the crystal's structure and ground state.", "The crystal lies 58 meV per atom above another structure of this formula, one from the Materials Project in space group P4_2/mnm."]}, "run_times": {"this_property": ["r²SCAN DFPT Γ-point phonons, permittivity and Born charges with their ground state (9 atoms, 100 k-points, 144-point k-mesh for the field's response in a reduced basis): 72 s on 16 vCPUs (AMD EPYC)."]}}